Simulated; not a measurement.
{"formula": "BeSiP2", "space_group": "I-42d", "property": "lattice thermal conductivity", "of": {"temperature_K": 600}, "method": {"name": "the phonons' Boltzmann equation with three-phonon, four-phonon and isotope scattering, and wave-like tunnelling between branches, on forces from r²SCAN", "program": "The DFT code, phono3py 4.13 and FourPhonon 1.3, with our own scripts for the force constants", "known_error": "In our test of r²SCAN near 300 K on 44 crystals that are bonded in three dimensions, it lay typically 13% above single crystals' measured values and 50% above polycrystals', and one in ten was off by a factor of 2."}, "notes": ["The crystal is taken as perfectly ordered, and any mixing of its elements on one kind of site, as in a solid solution, would usually lower the conductivity, and greatly if their masses differ widely.", "The conductivity is a mean over directions, for the perfect lattice as it is at 0 K, whether or not that survives to this temperature.", "The force constants were fitted to the forces in 140 randomly displaced supercells, with Born charges found by perturbation theory with r²SCAN.", "The strongest bonds set the cubic forces' share, which says little of a loosely held atom.", "The carriers' medians are weighted by the heat that each mode carries, and that of the free path needn't be the product of the other two. These medians follow whichever modes still carry the heat, so more scattering can raise them.", "Branches are counted from the lowest at each wavevector.", "The phonons' mesh has 1,210 wavevectors, and a listed mode's share of the heat is that of all its equivalent wavevectors together. The modes nearest Γ also stand for the longer waves that the mesh misses, so their shares, and those of the lowest frequencies, depend on the mesh.", "Tunnelling between branches is in the conductivity, and is left out of the shares of the heat and of the medians.", "The grains' walls are taken to scatter every phonon. The values by axis within one grain have the bulk crystal's tunnelling.", "Wavevectors q are in the reciprocal axes of the conventional cell.", "The remaining notes are on the crystal's structure and ground state.", "The gap in r²SCAN is typically 20 to 30% too narrow, by our tests."], "values": {"conductivity_W_per_m_K": 51, "conductivity_by_axis_W_per_m_K": {"a": 50, "b": 50, "c": 54}, "isotopically_pure_conductivity_W_per_m_K": 52, "conductivity_in_100_nm_grains_W_per_m_K": 19, "conductivity_by_axis_within_one_100_nm_grain_W_per_m_K": {"a": 20, "b": 20, "c": 19}, "frequency_below_which_heat_is_carried_in_100_nm_grains_cm-1": {"50%": 150, "90%": 250}, "percent_of_heat_by_the_lowest_three_branches_in_100_nm_grains": 63, "lattice_thermal_diffusivity_mm2_per_s": 22, "isochoric_heat_capacity_MJ_per_m3_K": 2.29, "heat_carriers": {"median_free_path_nm": 240, "median_speed_km_per_s": 4.7, "median_lifetime_ps": 43, "percent_of_heat_capacity_that_carries_half_the_heat": 0.76}, "frequency_below_which_heat_is_carried_cm-1": {"50%": 85, "90%": 207}, "percent_of_heat_by_frequency_cm-1": {"0 to 50": 21, "50 to 75": 18, "75 to 100": 15, "100 to 125": 10, "125 to 150": 11, "150 to 175": 8, "175 to 200": 5, "200 to 225": 5, "225 to 250": 3, "over 250": 4}, "percent_of_heat_by_branch": {"1": 39, "2": 24, "3": 21, "4": 3, "5": 3, "6": 3, "7 to 24": 8}, "modes_that_carry_the_most_heat": [{"branch": 1, "at": "q = (1/11, 0, 1/5)", "equivalent_wavevectors": 8, "frequency_cm-1": 42, "speed_km_per_s": 4.7, "lifetime_ps": 520, "percent_of_heat": 7.2}, {"branch": 3, "at": "q = (1/11, 0, 0)", "equivalent_wavevectors": 4, "frequency_cm-1": 50, "speed_km_per_s": 8.3, "lifetime_ps": 180, "percent_of_heat": 4.3}, {"branch": 1, "at": "q = (1/11, 1/11, 0)", "equivalent_wavevectors": 4, "frequency_cm-1": 40, "speed_km_per_s": 4.6, "lifetime_ps": 530, "percent_of_heat": 3.6}, {"branch": 2, "at": "q = (1/11, 1/11, 1/5)", "equivalent_wavevectors": 8, "frequency_cm-1": 54, "speed_km_per_s": 4.8, "lifetime_ps": 220, "percent_of_heat": 2.9}, {"branch": 1, "at": "q = (1/11, 0, 0)", "equivalent_wavevectors": 4, "frequency_cm-1": 35, "speed_km_per_s": 5.9, "lifetime_ps": 200, "percent_of_heat": 2.5}, {"branch": 1, "at": "q = (1/11, 1/11, 1/5)", "equivalent_wavevectors": 8, "frequency_cm-1": 53, "speed_km_per_s": 4.7, "lifetime_ps": 180, "percent_of_heat": 2.3}, {"branch": 2, "at": "q = (1/11, 0, 1/5)", "equivalent_wavevectors": 8, "frequency_cm-1": 53, "speed_km_per_s": 6.0, "lifetime_ps": 100, "percent_of_heat": 2.3}, {"branch": 3, "at": "q = (0, 0, 1/5)", "equivalent_wavevectors": 2, "frequency_cm-1": 55, "speed_km_per_s": 8.4, "lifetime_ps": 150, "percent_of_heat": 2.2}], "heat_capacity_weighted_anharmonic_linewidth_percent_of_frequency": 0.67, "cubic_forces_at_classical_thermal_displacements_percent_of_harmonic": 20, "four_phonon_percent_of_heat_carrying_phonons_scattering": 12, "tunnelling_percent_of_conductivity": 1}, "structure": {"cell": {"a": 5.117, "c": 10.201}, "sites": [["Be", "4a", 0, 0, 0], ["Si", "4b", 0, 0, 0.5], ["P", "8d", 0.2367, 0.25, 0.125]], "relaxed_in": "r²SCAN", "starting_structure": "a calculated one from the Alexandria database"}, "ground_state": {"method": "r²SCAN", "program": "dft", "energy_above_hull_meV_per_atom": 0, "magnetic_order": "none"}, "notes_on_the_results": {"notes": ["The conductivity would be 14% higher without four-phonon scattering, and unchanged in the relaxation-time approximation.", "Our own correction for the longest sound waves, which phono3py's mesh samples poorly, gives 13% of the conductivity.", "By the fitted force constants, the lowest optical mode at Γ is 197 cm⁻¹, moving the atoms mostly perpendicular to c, with 62% of its kinetic energy on P and 29% on Si; and the lowest mode of the waves that double the cell, at q = (1/2, 1/2, 0), is 143 cm⁻¹, with 60% of its kinetic energy on P and 34% on Si.", "A separate calculation of its harmonic spectrum, by frozen waves, found no imaginary mode at its own wavevectors."]}, "run_times": {"this_property": ["Drawing of randomly displaced supercells: 1 s on 4 vCPUs (Intel Xeon).", "r²SCAN single point, 64 runs: from 5 s (24 atoms, 32 k-points) to 11 s (40 atoms, 16 k-points) on 16 vCPUs, summing to 7.5 min.", "r²SCAN single point, 80 runs: from 7 s (24 atoms, 16 k-points) to 16 s (32 atoms, 16 k-points) on 4 vCPUs (AMD EPYC), summing to 14 min.", "r²SCAN DFPT permittivity and Born charges with their ground state (8 atoms, 200 k-points, 600-point k-mesh for the density and further k-points of its own for the field's response): 24 s on 16 vCPUs (AMD EPYC).", "phono3py and FourPhonon, phonon Boltzmann transport with three-phonon scattering and randomly sampled four-phonon processes, after a fit of force constants to given forces (8 atoms, 1,210 three-phonon q-points): 2.2 min on 16 vCPUs (AMD EPYC).", "Together these used 3.6 vCPU-hours."]}}